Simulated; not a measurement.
{"formula": "La3FeSiS7", "space_group": "P6_3", "property": "magnetic ordering temperature, exchange couplings and magnons", "method": {"name": "r²SCAN linear response, with a classical Monte Carlo", "program": "The DFT code and UppASD 6.0.2"}, "notes": ["These values belong to the calculated collinear order, which may well not be the real one, and another order would have others.", "The spins are turned slightly, with all the electrons free to relax, and the energy is mapped on E = −Σ J e·e over pairs of unit vectors, so a positive J favours parallel spins.", "The magnons are from linear spin-wave theory without anisotropy.", "The Curie–Weiss temperature is much rougher than an ordering temperature, and can have the wrong sign where couplings compete.", "A coupling's neighbours are the number of such pairs that an atom of its first site has, on average.", "With the same couplings, quantum spins S would have mean-field and Curie–Weiss temperatures (S + 1)/S times as large as these classical ones.", "The remaining notes are on the crystal's structure and ground state.", "r²SCAN can choose the wrong magnetic order, or give one to a crystal that really has none."], "caution": "Some of these results are doubtful; see the notes after them.", "values": {"neel_temperature_K": null, "mean_field_temperature_K": 303, "curie_weiss_temperature_K": -303, "model_keeps_the_order": true, "magnon_bandwidth_meV": 53, "fastest_magnon_speed_km_per_s": 25, "slowest_magnon_speed_km_per_s": 0.82, "mean_spins_with_what_they_induce_μB": {"Fe": 2.95}, "chief_couplings": [{"pair": "Fe–Fe", "distance_Å": 2.92, "neighbours": 2, "spins": "opposed", "J_meV": -38.7}, {"pair": "Fe–Fe", "distance_Å": 8.75, "neighbours": 2, "spins": "opposed", "J_meV": -0.5}]}, "structure": {"cell": {"a": 10.297, "c": 5.836}, "sites": [["La", "6c", 0.1264, 0.3563, 0], ["Fe", "2a", 0, 0, 0.2406], ["Si", "2b", "1/3", "2/3", 0.5826], ["S", "2b", "1/3", "2/3", 0.2226], ["S", "6c", 0.0841, 0.2376, 0.4753], ["S", "6c", 0.1144, 0.5883, 0.7199]], "relaxed_in": "r²SCAN", "starting_structure": "a calculated one from the Materials Project"}, "ground_state": {"method": "r²SCAN", "program": "dft", "energy_above_hull_meV_per_atom": 44, "magnetic_order": "antiferromagnetic"}, "notes_on_the_results": {"notes": ["In this calculation it is an insulator, with a gap of 0.47 eV. That is judged on a k-mesh, between whose points so narrow a gap may close.", "All of one atom's couplings add up to: Fe +78.4 meV. In such a sum each counts as positive where it favours this order. The model fades them out between 7 and 14 Å, and each sum is of the faded ones, though the chief couplings are given whole. In the model, parallel spins lie 78 meV per spin above this order, with the structure held.", "In the model this order is stable against every small turn, so no spiral, canting or other order lies lower.", "In a classical Monte Carlo (UppASD) it orders at 12 K, against 303 K in mean field. Its couplings of over a twentieth of the strongest join the spins only into chains. The Monte Carlo's figure then rests on what little holds the order together, and on the shape of the sample that was simulated, so it isn't given as a value. Whether and where the real crystal orders would also depend on quantum fluctuations and on the anisotropy, which is left out.", "The response is on a k-mesh of 96 points, with a smearing of 0.05 eV.", "For Cr, Mn, Fe and Ni, r²SCAN's couplings are usually too strong (judging by Alaei et al., arXiv:2504.15764). Classical spins order too low, which partly hides that in the temperature.", "The remaining notes are on the crystal's structure and ground state.", "Started from a learned potential's guess instead, DFT relaxes the crystal into another form, with space group P1 and 22.71 Å³ per atom, which is 7 meV per atom lower, and which the energy above the hull doesn't count.", "Without a U, the gap in r²SCAN of a compound with moments on an open d shell can be several times too narrow."]}, "run_times": {"this_property": ["r²SCAN single point (24 atoms, 45 k-points, spin-polarised, light settings): 17 s on 16 vCPUs (AMD EPYC).", "r²SCAN single point with exchange couplings (24 atoms, 96 k-points, spin-polarised): 8.7 min on 16 vCPUs (Intel Xeon).", "UppASD, classical Heisenberg Monte Carlo temperature scan with the model's ground state and spin waves (2 spins and 50 couplings per cell, supercells of some thousands of spins): 3.1 min on 2 vCPUs (AMD EPYC).", "Together these used 2.5 vCPU-hours."]}}